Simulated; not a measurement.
{"formula": "Ca2NiPtO6", "space_group": "C2/m", "property": "electric field gradients and quadrupole couplings", "method": {"name": "r²SCAN+U (U = 2.4 eV on Ni)", "program": "our DFT code", "known_error": "In our tests on 74 crystals, none a known magnet or with a U, 83 quadrupole couplings lay typically 10% from the measured ones, but small ones can be far off, and in four salts with nearly degenerate d orbitals Fe's Mössbauer splittings were mostly 1.6 to 3 times too large."}, "notes": ["The gradients are for atoms at rest. Vzz is the tensor's principal value of largest size. A coupling is the size of eQVzz/h, for the isotope's tabulated quadrupole moment Q (Stone, IAEA, INDC(NDS)-0833, 2021). A site's number counts its element's sites in the structure's order.", "Spin–orbit coupling is left out, which can move the gradients at and beside Pt. In our tests it moved some heavy elements' by next to nothing, and Bi's in Bi₂Se₃ by over half.", "The gradient at Ni is less sure than the known error says. In our repeats of gradients over 0.3 × 10²¹ V/m² that passed our other checks, our DFT code's and VASP's sizes differed by over a quarter at 17 of 48 sites of Ni and 12 of 44 of Ir, against 4% of all others.", "The gradients are those of the magnetic state, whose order, uneven filling of the orbitals or slight distortion can give a site a gradient or an asymmetry that the structure's symmetry forbids. Where it makes a site's atoms differ, the largest is given. An NQR line leaves out the hyperfine field of that order, which would split it.", "The remaining notes are on the crystal's structure and ground state.", "The magnetic orders were compared without spin–orbit coupling, which is strong on Pt, and can change which is lowest.", "r²SCAN+U can choose the wrong magnetic order, or give one to a crystal that really has none."], "caution": "Some of these results are doubtful; see the notes after them.", "values": {"sites": {"Ca": {"Vzz_1e21_V_per_m2": -2.84, "asymmetry": 0.49, "isotope": "43Ca", "quadrupole_coupling_size_MHz": 2.8, "highest_NQR_line_MHz": 0.585}, "Ni": {"Vzz_1e21_V_per_m2": 0.94, "asymmetry": 0.31, "isotope": "61Ni", "quadrupole_coupling_size_MHz": 3.68, "highest_NQR_line_MHz": 1.87}, "Pt": {"Vzz_1e21_V_per_m2": null}, "O1": {"Vzz_1e21_V_per_m2": 11.4, "asymmetry": 0.01, "Vzz_axis": "towards a neighbouring Pt", "isotope": "17O", "quadrupole_coupling_size_MHz": 7.05, "highest_NQR_line_MHz": 2.11}, "O2": {"Vzz_1e21_V_per_m2": 12.1, "asymmetry": 0.25, "Vzz_axis": "towards a neighbouring Pt", "isotope": "17O", "quadrupole_coupling_size_MHz": 7.5, "highest_NQR_line_MHz": 2.22}}}, "structure": {"cell": {"a": 9.423, "b": 5.394, "c": 5.513, "beta": 125.31}, "sites": [["Ca", "4i", 0.2505, 0, 0.7349], ["Ni", "2a", 0, 0, 0], ["Pt", "2d", 0, 0.5, 0.5], ["O", "4i", 0.257, 0, 0.1548], ["O", "8j", 0.059, 0.2506, 0.3142]], "relaxed_in": "r²SCAN+U (U = 2.4 eV on Ni)", "starting_structure": "a calculated one from the Alexandria database"}, "ground_state": {"method": "r²SCAN+U", "program": "our DFT code", "energy_above_hull_meV_per_atom": 91, "magnetic_order": "ferrimagnetic"}, "notes_on_the_results": {"notes": ["In 10²¹ V/m², Vzz comes out as +4.32 (asymmetry 0.61) at Pt. That isn't given as a value, since it's what is left of large parts that cancel, on which our codes have disagreed.", "By Löwdin's projections, O1's p orbital along the axis of Vzz holds 1.49 electrons, and the two across it 1.74 each on average; O2's p orbital along the axis of Vzz holds 1.49 electrons, and the two across it 1.75 each on average. These counts move charge from anions to cations, so they compare only between sites with like neighbours, and to about 0.03 electron. In our tests such counts followed large changes of a gradient, but not always those of about 10%.", "At Ca and Ni, a coarser mesh of k-points may change the gradient by up to a quarter, or by 0.04 × 10²¹ V/m² where it is small.", "The remaining notes are on the crystal's structure and ground state.", "Another structure of this formula, one from Alexandria in space group P2_1/c, lies 32 meV per atom below the crystal.", "The electrons with a U may settle in several states, and this is the lowest that a search found in this cell.", "The crystal comes out as a metal with its U, which suits insulators: a U favours moments, and an order of charges or orbitals that would open a gap can be missed.", "Spin–orbit coupling takes the ground state's density of states at the Fermi level from 0.44 to 0.31 per eV per atom."]}, "run_times": {"this_property": ["Our DFT code, r²SCAN+U single point with electric field gradients, 2 runs (10 atoms, spin-polarised): 81 s (12×12×12 k-mesh) and 2.3 min (15×15×15 k-mesh) on 16 vCPUs (AMD EPYC).", "Our DFT code, r²SCAN+U single point (10 atoms, 9×9×9 k-mesh, spin-polarised): 46 s on 16 vCPUs (Intel Xeon).", "Together these used 71 vCPU-minutes."]}}